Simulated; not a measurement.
{"formula": "Ti4VO8", "space_group": "P1", "property": "magnetic ground state among collinear orders", "method": {"name": "r²SCAN+U (U = 1.4 eV on Ti and 1 eV on V)", "program": "dft", "known_error": "On oxides and halides with a U in our tests, it told rightly whether a magnet has a net moment or is an antiferromagnet in 158 of 184, missed measured ordered moments by 0.3 μB on average, and gave an order to 10 of 11 that really have none. Its competing phases and elements may have used one too. Put on one zero, their energies agreed within 0.13 meV per atom in nine of ten, but about one magnetic run in fifty ended in another state."}, "notes": ["The moments are spins alone, and a site's is that within a sphere whose radius is about 0.4 of its atom's shortest bond.", "A label such as Ti2 counts that element's sites, in the structure's order.", "In our tests on oxides, the gap in r²SCAN with a U missed measured ones by 0.5 eV on average, and was about as often too wide as too narrow.", "With a U, an order of the d orbitals can distort a crystal far more than it really does."], "caution": "Some of these results are doubtful; see the notes after them.", "values": {"magnetic_order": "antiferromagnetic", "kind_of_order_is_decided_in_this_method": true, "net_moment_μB_per_formula_unit": 0.0, "site_moments_μB": {"Ti2": [0.69, -0.69], "Ti4": [0.73, -0.73], "Ti3": [0.05, -0.05], "V": [1.87, -1.87]}, "list_of_orders_from_another_structure_or_filling": [{"order": "the ground state's order (spins opposed in half of the Ti–V pairs at 2.93 Å, half at 2.95 Å, half of the Ti–Ti pairs at 4.16 Å and all at 4.32 Å)", "energy_meV_per_magnetic_atom": -9.8}, {"order": "spins opposed in none of the Ti–V pairs at 2.93 Å, half at 2.95 Å, half of the Ti–Ti pairs at 4.16 Å and half at 4.32 Å", "energy_meV_per_magnetic_atom": -9.1}, {"order": "spins opposed in half of the Ti–V pairs at 2.93 Å, half at 2.95 Å, half of the Ti–Ti pairs at 4.16 Å and none at 4.32 Å", "energy_meV_per_magnetic_atom": -9.0}, {"order": "parallel spins", "energy_meV_per_magnetic_atom": 0}]}, "structure": {"cell": {"a": 5.871, "b": 5.909, "c": 5.96, "alpha": 119.55, "beta": 118.81, "gamma": 90.3}, "sites": [["Ti", "1a", 0, 0, 0], ["Ti", "1a", 0.0239, 0.5285, 0.4903], ["Ti", "1a", 0.0529, 0.4919, 0.9843], ["Ti", "1a", 0.527, 0.0202, 0.4913], ["V", "1a", 0.5267, 0.508, 0.4905], ["O", "1a", 0.2498, 0.7675, 0.9913], ["O", "1a", 0.2534, 0.265, 0.0119], ["O", "1a", 0.2572, 0.7302, 0.4489], ["O", "1a", 0.2639, 0.2435, 0.4523], ["O", "1a", 0.7811, 0.7896, 0.5353], ["O", "1a", 0.798, 0.7412, 0.9685], ["O", "1a", 0.801, 0.2665, 0.9911], ["O", "1a", 0.8027, 0.296, 0.5287]], "relaxed_in": "r²SCAN+U (U = 1.4 eV on Ti and 1 eV on V)", "starting_structure": "a calculated one from the Alexandria database"}, "ground_state": {"method": "r²SCAN+U", "program": "dft", "energy_above_hull_meV_per_atom": 152}, "notes_on_the_results": {"notes": ["By their coarse meshes of k-points, the list's energies can be several meV off.", "The runs in the list of orders had another structure, spin state or filling of the orbitals than the ground state, so their energies don't measure the coupling of its spins.", "The crystal's relaxation began in space group C2/m with 13 atoms in the primitive cell, and didn't keep that symmetry.", "Spins are parallel out to 2.92 Å, and opposed in all of the Ti2–V pairs at 2.95 Å and in all of the Ti4–V pairs at 3.02 Å. The spins form (1 −1 1) layers 1.6 Å apart, two up and two down. The pairs that O bridges at over 140° are Ti–O–Ti at 4.13 Å (168°), half opposed; Ti–O–Ti at 4.18 Å (171°), all parallel; and Ti–O–Ti at 4.22 Å (171°) and 4.31 Å (172°), all opposed.", "This is the lowest state found from 17 collinear starts. The list's distances and energies, per magnetic atom, are from rougher runs with fewer k-points, on the structure to which parallel spins first relaxed. With the two compared states relaxed and with the full k-points, this state lies 12.9 meV per magnetic atom below parallel spins. The list leaves out further states, from −8.9 up. In the list, the state at 0 is a metal. The atoms that count as magnetic here are half of the Ti and all of the V.", "Parallel spins gain 34 meV per magnetic atom by a distortion that changes the crystal's symmetry, to which an opposed order led, and the comparison allows for that.", "The electrons with a U may settle in several states, and this is the lowest that a search found in this cell. The orbitals with a U have less symmetry than the starting structure, and the atoms were free to follow."]}}